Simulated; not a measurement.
{"formula": "AuSn2Te", "space_group": "R3m", "property": "Bader charges", "method": {"name": "r²SCAN+rVV10, with Bader's analysis of the density", "program": "our DFT code", "known_error": "In our tests on over 100 crystals, our DFT code's and VASP's mean charges of an element differed by 0.01 e in the median, and by about 0.3 e at most, in perchlorates, where our DFT code's match a calculation with all the electrons."}, "notes": ["A Bader charge is not an oxidation state: in a salt it's usually smaller, and in an alloy it also counts how the atoms share the space.", "Our own script averages the atoms' charges, and gives any maximum of the density on a bond between two like atoms of a non-metal or metalloid to those atoms.", "Electrons between the atoms, as in an electride, count as an atom's unless the density has a maximum there.", "The values leave out spin–orbit coupling."], "values": {"mean_charges_e": {"Au": -0.85, "Sn": 0.68, "Te": -0.52}, "mean_basin_volumes_Å3": {"Au": 25.9, "Sn": 22.8, "Te": 33.4}}, "structure": {"cell": {"a": 4.022, "c": 22.499}, "sites": [["Au", "3a", 0, 0, 0], ["Sn", "3a", 0, 0, 0.4055], ["Sn", "3a", 0, 0, 0.595], ["Te", "3a", 0, 0, 0.17]], "relaxed_in": "r²SCAN+rVV10", "starting_structure": "a calculated one from the Alexandria database"}, "ground_state": {"method": "r²SCAN+rVV10", "program": "our DFT code", "energy_above_hull_meV_per_atom": 107, "magnetic_order": "none"}, "run_times": {"this_property": ["Our DFT code, r²SCAN+rVV10 single point with Bader charges (4 atoms, 2,646 k-points): 52 s on 4 vCPUs (Intel Xeon)."]}}